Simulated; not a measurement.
{"formula": "Na3MoO3N", "space_group": "Pmn2_1", "property": "Pockels effect", "method": {"name": "r²SCAN perturbation theory for χ⁽²⁾, the Raman tensors, the Born charges and the vibrations at Γ, in a clamped cell at 0 K and at low optical frequency", "program": "The DFT code, with our own scripts for combining those by Veithen, Gonze and Ghosez's formula", "known_error": "In our tests on ten bulk crystals with gaps over 1.5 eV in r²SCAN, a main entry was typically 16% from the measured one and 0.6 to 1.3 times it, but three or four times off against films of AlN and GaN, and other entries were rougher."}, "notes": ["r is in Voigt's notation, with x, y and z along a, b and c. Symmetry gives the entries that aren't listed, and all change sign in the inverted crystal.", "Each largest value is over all polarisations of the light and directions of the field. The field's sense, which isn't given, is the one that makes r positive, and its parts' signs follow that.", "A field E changes the refractive index n by −n³rE/2.", "The remaining notes are on the crystal's structure and ground state.", "In a wide-gap oxide of Ti, V, Nb, Ta, Mo or W, the gap in r²SCAN is typically 0 to 15% below the measured edge of absorption, by our tests."], "values": {"largest_r_pm_per_V": 3.39, "largest_n3r_pm_per_V": 17.3, "largest_n3r_over_the_permittivity_along_the_field_pm_per_V": 3.08, "of_the_largest_r": {"light_polarised": "along c", "field": "along c", "electrons_part_pm_per_V": 2.4, "ions_part_pm_per_V": 0.98, "clamped_permittivity_along_the_field": 5.61, "vibrations_that_give_most": [{"frequency_cm-1": 978, "part_pm_per_V": 0.95, "kinetic_energy": "83% on N"}, {"frequency_cm-1": 773, "part_pm_per_V": 0.35, "kinetic_energy": "87% on O"}, {"frequency_cm-1": 231, "part_pm_per_V": -0.17, "kinetic_energy": "87% on Na"}]}, "r_pm_per_V": {"r33": -3.39, "r23": -0.84, "r42": -0.69, "r13": -0.55, "r51": -0.49}, "electrons_parts_pm_per_V": {"r33": -2.4, "r23": -1.03, "r42": -0.9, "r13": -0.84, "r51": -0.75}, "ions_parts_pm_per_V": {"r33": -0.98, "r23": 0.19, "r42": 0.2, "r13": 0.29, "r51": 0.26}, "refractive_indices_for_light_polarised": {"along a": 1.626, "along b": 1.61, "along c": 1.722}}, "structure": {"cell": {"a": 7.281, "b": 6.204, "c": 5.554}, "sites": [["Na", "2a", 0, 0.1697, 0], ["Na", "4b", 0.2433, 0.329, 0.4977], ["Mo", "2a", 0, 0.8282, 0.4869], ["O", "2a", 0, 0.1101, 0.585], ["O", "4b", 0.208, 0.6875, 0.5868], ["N", "2a", 0, 0.8251, 0.1758]], "relaxed_in": "r²SCAN", "starting_structure": "a measured one from the Crystallography Open Database"}, "ground_state": {"method": "r²SCAN", "program": "dft", "energy_above_hull_meV_per_atom": 0, "magnetic_order": "none"}, "notes_on_the_results": {"notes": ["The electrons' response keeps r²SCAN's own gap, which is about 4.2 eV on its k-mesh, though a mesh can miss the band edges. The cell is clamped, as above its acoustic resonances, so the part that a piezoelectric strain adds is left out.", "The product n³r is largest for about the same light and field as r.", "The ratio of n³r to the clamped permittivity along the field is largest for about the same light and field as r."]}, "run_times": {"this_property": ["r²SCAN DFPT Raman tensors and χ⁽²⁾ with their ground state (16 atoms, 3×3×3 k-mesh, 36-point k-mesh for the density and further k-points of its own for the field's response): 41 s on 16 vCPUs (Intel Xeon).", "r²SCAN DFPT Γ-point phonons, permittivity and Born charges with their ground state (16 atoms, 36 k-points, further k-points of its own for the field's response): 26 s on 16 vCPUs (AMD EPYC).", "Together these used 18 vCPU-minutes."]}}